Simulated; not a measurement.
{"material": "amorphous W₅₀B₄₀Si₁₀", "nominal_atomic_percent": {"B": 40.0, "Si": 10.0, "W": 50.0}, "how_its_cells_were_made": "The learned potential PET-MAD-S 1.6 cooled 6 melts of about 100 atoms (starting temperature 4400 to 4500 K) at 120 K/ps, with its pressure corrected to DFT's, to 45% of their starting temperature, and then to 300 K in a few ps. VASP, in r²SCAN at one k-point, without spin, then relaxed each glass's atoms and volume at 0 K. So fast a quench leaves more disorder than a real glass has, and the composition may really crystallise or unmix.", "cell": "Number 2 of 6. One cell's values scatter about the glass's.", "atoms_in_the_cell": {"B": 40, "Si": 10, "W": 50}, "structure": {"method": "A learned potential's quench, relaxed in r²SCAN by VASP.", "cubic_cell_side_angstrom": 10.618, "positions_angstrom": {"B": [[1.0, 1.31, 4.34], [4.35, 7.26, 3.87], [1.63, 2.26, 3.12], [9.19, 7.53, 0.82], [7.81, 1.03, 6.29], [0.05, 4.57, 6.66], [2.39, 2.75, 7.74], [0.95, 7.44, 3.56], [7.91, 10.22, 8.85], [2.11, 9.26, 2.73], [0.55, 10.02, 0.03], [10.12, 2.42, 10.04], [3.21, 10.31, 9.08], [4.89, 10.21, 8.65], [8.63, 9.13, 7.14], [7.22, 2.34, 5.34], [8.67, 5.83, 4.15], [4.95, 7.79, 10.57], [5.99, 1.56, 10.57], [10.22, 8.49, 10.15], [9.11, 10.08, 3.04], [9.78, 10.21, 6.31], [5.54, 3.0, 9.7], [10.37, 0.92, 0.17], [10.33, 3.75, 2.47], [10.13, 1.81, 8.28], [6.16, 0.77, 5.88], [8.57, 1.09, 8.05], [7.24, 0.96, 0.98], [3.92, 8.86, 9.71], [4.29, 4.44, 5.3], [6.32, 5.57, 1.7], [4.58, 0.96, 5.23], [6.53, 4.7, 3.22], [9.21, 4.88, 5.54], [2.54, 7.33, 2.64], [6.2, 7.54, 9.41], [3.17, 0.01, 5.71], [1.59, 4.79, 0.16], [5.01, 6.38, 0.95]], "Si": [[10.34, 7.73, 7.6], [8.94, 4.16, 10.24], [2.08, 7.26, 6.87], [6.53, 6.22, 7.73], [3.75, 1.86, 0.23], [3.44, 2.9, 2.42], [7.19, 3.66, 8.13], [1.86, 5.94, 8.92], [7.3, 1.32, 3.11], [6.93, 9.43, 2.59]], "W": [[10.11, 10.16, 8.58], [3.87, 1.18, 7.46], [4.85, 3.83, 7.46], [0.49, 0.34, 2.26], [8.31, 7.89, 9.1], [6.17, 9.93, 10.42], [5.13, 0.76, 1.96], [0.7, 8.24, 1.44], [5.26, 9.4, 4.73], [6.46, 5.17, 10.02], [0.81, 1.08, 6.54], [6.42, 1.22, 8.27], [0.49, 3.64, 4.69], [2.76, 10.15, 0.71], [6.28, 8.94, 7.52], [10.51, 6.26, 10.22], [3.07, 0.42, 3.57], [1.64, 1.21, 9.29], [2.34, 4.75, 6.78], [9.41, 1.23, 4.5], [7.86, 9.64, 5.06], [2.86, 6.65, 0.49], [8.46, 3.55, 3.77], [4.76, 6.65, 5.96], [4.49, 8.55, 2.1], [0.99, 5.54, 2.23], [8.61, 5.38, 1.77], [8.09, 7.18, 5.98], [0.1, 6.54, 5.43], [4.24, 6.71, 8.63], [5.44, 2.77, 4.03], [9.06, 2.89, 6.64], [2.89, 2.57, 5.31], [6.77, 4.69, 5.57], [9.06, 2.25, 1.41], [3.6, 9.09, 7.24], [7.0, 7.56, 0.95], [4.35, 5.27, 2.74], [8.87, 9.85, 0.76], [0.29, 9.56, 4.4], [2.74, 8.5, 4.73], [0.52, 3.82, 8.78], [3.34, 3.93, 9.56], [1.7, 8.52, 9.25], [6.61, 6.98, 3.67], [9.23, 7.75, 3.17], [1.26, 2.7, 0.94], [2.51, 5.83, 4.41], [8.95, 5.44, 7.84], [6.61, 3.23, 1.36]]}}, "density": {"method": "The volume that VASP's r²SCAN gave after the learned potential's quench.", "known_error": "Against 31 measured amorphous metals it was 3% high on average, and its root-mean-square error in a change was 9%.", "g_per_cm3": 13.7}, "resistivity": {"method": "Calculated by the Kubo–Greenwood formula, in r²SCAN without spin, by our plane-wave PAW DFT code, at 500 eV on a shifted 3×3×3 mesh. The formula's delta function is broadened to a half-width of 0.1 eV at 1/e of its height. The conductivity is averaged over the axes. The structure is VASP's relaxed one, with no thermal motion, so the temperature enters only by the Fermi function. Spin–orbit coupling, localisation beyond the cell, and a real sample's impurities, voids and surfaces are left out.", "known_error": "It narrowly missed our bar on 93 measured amorphous metals with under 40% of Mn, Fe and Co. It was about 10% low on average, and the root-mean-square error of the logarithm was 26% (32% among films), against 53% for one constant. By a split made afterwards, the 71 that are based on transition metals give 21% against 28%, with 83% of clearly different pairs in the right order, where our bar is 85%. All ten that measure over 300 µΩ cm came out at 0.4 to 0.7 of that. Only one of the 93 held nitrogen, and none was a boride or phosphide of an early transition metal.", "at_300_k_microohm_cm": 172.0, "at_other_broadenings_microohm_cm": {"0.05 eV": 162.0, "0.2 eV": 184.0, "0.4 eV": 175.0}, "notes_on_the_results": {"cautions": ["Among the checked alloys that were calculated at 100 to 200 µΩ cm, one constant did as well as this method (22%), so a small difference from another such alloy may not be real."]}}, "density_of_states": {"method": "Our sums over the same levels, in r²SCAN without spin, by our plane-wave PAW DFT code, each broadened by exp(−x²/s²) with s = 0.15 eV, and counting both spins.", "known_error": "It wasn't checked against measurements. A measured Sommerfeld coefficient is larger than the bare one, by the electrons' coupling to vibrations and spins.", "at_the_fermi_level_per_ev_and_atom": 0.37}, "run_times": ["r²SCAN ground state and Kubo–Greenwood sums in our DFT code (100 atoms): 103 s on 16 vCPUs (AMD EPYC)."]}